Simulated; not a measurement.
{"material": "amorphous SiO₂/largely crystalline HfO₂ with an oxide layer of 75% Th and 25% Al", "family": "dipole layers between amorphous silica and largely crystalline hafnia", "design": {"dopant": "Th", "codopant": "Al", "share": 25}, "added_cations_1e14_per_cm2": {"Al": 1.81, "Th": 5.44}, "method": "Learned potentials made this structure. NEP89 quenched the two films, and PET-MAD relaxed them, and then, with every mass set to 25 u, melted the middle of the stack at 5000 K, held it at 3200 K for 4.5 ps, cooled it to 1400 K in 9 ps and then to 100 K, and relaxed it. r²SCAN at 500 eV (PAW, Γ point, dipole correction) then relaxed it for up to 12 steps, towards 0.12 eV/Å. Atoms tagged 0 stayed where the potentials put them, and those tagged 2 moved as one body. The undoped stacks' and crystalline oxides' values were calculated beforehand in the DFT code, with the same PAW files. A threshold shift is the vacuum step of a blank, which is the same stack with a layer of HfO₂, less this stack's.", "check_against_measurements": "This method missed its check: for six elements, differences between mean shifts were 0.32 V off, where 0.25 was allowed and predicting no change gives 0.44. That supports a large change's direction, and not its size. The other quantities are unchecked. Measured with Al alone, in other stacks: +40 mV for each 10¹⁴/cm² (Suarez-Segovia et al., IEEE Electron Device Letters), and +0.12 V for 0.56 nm of its oxide (Zheng et al., IEEE Transactions on Electron Devices, 2022). No measured shift was compared for Th.", "limits": "There is no silicon channel, gate metal or fixed charge, and the layer was put at the interface by hand. The potentials have no explicit long-range electrostatics. PET-MAD's energies favour large dipoles more than r²SCAN's do, so it probably exaggerates differences between layers. The slab's free faces can set its gap. The melt's height is fixed by an assumed volume for each oxide, which the added thickness mostly repeats.", "note": "This is one small glass. Its step scatters from glass to glass by 0.6 to 1.2 V, depending on the layer, so only the mean of many is a prediction. A state's shares are as the DFT code divides it among the atoms, and another division would give other shares.", "zero_of_the_shifts": "The blank only adds HfO₂ to HfO₂, which should shift nothing, yet its vacuum step lies 0.26 ± 0.05 V from that of the stack with no layer, for an unknown cause. So the zero of these shifts is unsure by about that much, and those from the blank were mostly more negative than the measured ones. This layer's mean shift is negative from the blank and positive from the stack with no layer, so the calculation doesn't show which way it moves a threshold.", "threshold_shift_of_all_cells_V": {"mean": -0.252, "standard_error": 0.064, "cells": 127, "mean_from_the_stack_with_no_layer": 0.019}, "r2SCAN": {"vacuum_step_hafnia_less_silica_eV": -0.913, "slab_gap_eV": 4.437, "highest_filled_state_shares": {"Si": 0.0, "O": 0.94, "Hf": 0.05, "Th": 0.01, "Al": 0.0}, "lowest_empty_state_shares": {"Si": 0.0, "O": 0.44, "Hf": 0.51, "Th": 0.04, "Al": 0.0}, "threshold_shift_V": -0.613, "largest_force_left_eV_per_angstrom": 0.077, "dopants": {"Al": {"effective_coordination_number": 4.41, "oxygen_bond_angstrom": 1.81, "share_of_its_oxygens_on_Si": 0.11, "share_of_its_oxygens_on_Hf": 0.67}, "Th": {"effective_coordination_number": 6.22, "oxygen_bond_angstrom": 2.371, "share_of_its_oxygens_on_Si": 0.31, "share_of_its_oxygens_on_Hf": 0.62}}, "Si_O_Si_bridges": 44, "oxygens_on_one_Si": 8, "O_O_bonds": 0}, "structure_from_the_learned_potentials": {"cell_angstrom": [10.5, 10.5, 30.0], "elements": "Si Si O O Si O Si O Si Si O O O O O O Si O O Si O O Si O O O O O Si O O O O Si O O Si Si O O Si O Si Si O O Si Si O O O O O O Si O O O O O O O Si O O Si O Si Si O O Si O O O Hf Hf O Hf Hf O Hf Hf O O O O O O Hf O O O O O O O O O Hf Hf O O O Hf Hf O O O Hf O O O O Hf O Hf O O Hf Hf O Hf Hf Hf Hf O O O O O Hf O Hf O O O O O Hf O O O Hf Th Th O Al Th O O O Al O O Th O Th O O O O O O Th O O", "tags": "10101111000111100010000110110000000110011110001110101001110001100001000111221222111212212211122122212112111212222121112212112121112222112121112211111111111111111111111", "positions_angstrom": [[3.84, 1.904, 12.392], [3.743, 7.962, 6.513], [10.381, 7.057, 13.481], [6.683, 7.696, 8.408], [9.311, 8.037, 12.757], [1.266, 7.769, 9.888], [5.178, 8.811, 15.058], [2.681, 5.586, 9.508], [7.82, 4.75, 7.566], [2.595, 2.684, 7.842], [5.491, 1.182, 6.679], [8.649, 9.117, 16.709], [8.25, 4.929, 12.315], [10.179, 1.235, 13.485], [4.178, 1.628, 10.816], [7.615, 5.301, 9.084], [2.109, 6.927, 8.822], [10.08, 1.79, 8.679], [6.401, 6.634, 10.868], [6.416, 6.373, 9.292], [4.412, 10.348, 8.641], [3.906, 3.559, 8.162], [4.159, 0.345, 7.105], [5.558, 7.889, 18.606], [7.828, 7.354, 12.877], [9.396, 4.462, 7.403], [5.731, 5.458, 12.973], [5.722, 10.12, 11.048], [6.806, 7.455, 6.796], [1.114, 6.364, 7.69], [6.284, 1.548, 9.176], [2.072, 2.208, 9.279], [2.573, 7.153, 5.661], [4.028, 4.717, 9.283], [5.128, 5.672, 8.63], [0.296, 1.928, 11.136], [10.442, 8.705, 9.788], [6.64, 1.864, 7.61], [7.368, 5.939, 6.541], [3.206, 5.836, 13.167], [6.02, 10.42, 12.633], [4.172, 3.396, 13.023], [0.756, 2.166, 12.655], [9.496, 8.738, 6.868], [3.752, 9.564, 6.213], [1.523, 3.654, 7.169], [8.753, 0.468, 13.644], [0.713, 1.356, 9.716], [4.435, 4.466, 10.828], [0.493, 5.216, 5.473], [9.18, 9.416, 13.639], [6.892, 3.44, 7.333], [8.636, 5.86, 16.175], [9.544, 8.254, 8.429], [1.056, 6.641, 6.098], [9.618, 8.467, 11.181], [7.975, 3.056, 17.337], [4.877, 0.951, 13.196], [3.296, 7.754, 8.077], [2.926, 1.389, 6.952], [8.011, 1.134, 7.213], [8.291, 1.057, 15.118], [4.258, 4.948, 12.37], [10.473, 7.84, 5.916], [5.292, 7.533, 6.18], [9.605, 1.288, 7.185], [10.063, 10.273, 6.803], [5.138, 0.64, 9.903], [0.107, 3.94, 6.465], [7.954, 8.522, 6.326], [10.096, 2.412, 6.076], [7.113, 6.035, 12.219], [5.902, 9.352, 20.907], [0.64, 0.442, 18.793], [1.994, 3.976, 22.71], [8.714, 0.475, 24.092], [7.258, 2.092, 19.075], [4.713, 7.481, 22.516], [3.467, 0.477, 24.101], [6.128, 2.227, 22.991], [5.974, 2.139, 20.822], [4.804, 4.032, 20.262], [7.213, 9.239, 18.131], [9.965, 3.98, 22.506], [0.83, 2.041, 20.847], [9.964, 0.478, 22.51], [4.763, 2.231, 24.468], [5.804, 5.506, 17.01], [4.713, 0.481, 22.514], [0.881, 5.727, 22.992], [8.116, 7.214, 18.312], [0.694, 5.954, 15.981], [1.159, 3.323, 18.648], [9.962, 7.479, 22.507], [1.994, 7.479, 22.711], [8.491, 0.579, 18.317], [10.012, 2.23, 24.466], [7.572, 9.228, 24.515], [7.571, 5.723, 24.521], [4.754, 7.739, 20.493], [6.128, 9.227, 22.994], [5.658, 2.223, 15.993], [3.174, 3.048, 16.13], [2.321, 2.228, 24.527], [9.811, 7.448, 16.777], [9.749, 0.334, 20.276], [1.769, 0.757, 16.228], [2.322, 9.228, 24.526], [5.872, 9.539, 16.356], [3.466, 7.478, 24.103], [7.243, 0.477, 22.7], [4.713, 3.985, 22.516], [1.993, 0.478, 22.713], [0.59, 5.615, 20.877], [0.88, 2.227, 22.995], [5.898, 0.521, 18.7], [7.63, 5.153, 17.786], [5.617, 5.85, 20.886], [10.012, 9.224, 24.466], [8.717, 7.474, 24.093], [10.341, 3.843, 20.295], [7.57, 2.225, 24.515], [4.106, 6.621, 17.736], [2.07, 8.967, 19.07], [0.88, 9.227, 22.995], [1.58, 4.09, 16.749], [7.244, 3.978, 22.701], [3.38, 9.385, 20.598], [2.296, 1.597, 12.766], [0.546, 8.745, 15.816], [7.24, 7.475, 22.708], [3.466, 3.977, 24.102], [10.012, 5.725, 24.463], [8.716, 3.975, 24.091], [3.108, 5.6, 16.234], [0.583, 9.201, 20.766], [4.763, 5.728, 24.478], [0.082, 3.234, 15.859], [2.32, 5.728, 24.522], [4.601, 0.523, 20.338], [0.35, 7.778, 18.492], [9.06, 4.984, 19.288], [4.765, 9.23, 24.472], [6.126, 5.725, 22.999], [2.268, 7.456, 14.977], [4.986, 4.39, 15.274], [7.321, 3.888, 14.803], [7.385, 2.451, 15.771], [9.515, 7.274, 20.234], [7.484, 0.654, 12.661], [3.072, 7.216, 19.495], [3.484, 2.348, 20.197], [1.942, 1.802, 19.399], [0.608, 10.216, 9.733], [4.775, 7.266, 15.3], [10.228, 0.48, 16.555], [2.864, 8.258, 17.234], [9.537, 4.815, 14.227], [8.845, 2.262, 20.295], [3.098, 0.44, 18.684], [6.423, 3.946, 19.08], [3.822, 4.895, 18.81], [5.97, 9.171, 13.653], [0.6, 3.673, 13.115], [3.924, 0.764, 16.483], [8.451, 9.286, 19.991], [3.692, 9.524, 14.906]]}, "structure_after_r2SCAN": {"cell_angstrom": [10.5, 10.5, 30.0], "elements": "Si Si O O Si O Si O Si Si O O O O O O Si O O Si O O Si O O O O O Si O O O O Si O O Si Si O O Si O Si Si O O Si Si O O O O O O Si O O O O O O O Si O O Si O Si Si O O Si O O O Hf Hf O Hf Hf O Hf Hf O O O O O O Hf O O O O O O O O O Hf Hf O O O Hf Hf O O O Hf O O O O Hf O Hf O O Hf Hf O Hf Hf Hf Hf O O O O O Hf O Hf O O O O O Hf O O O Hf Th Th O Al Th O O O Al O O Th O Th O O O O O O Th O O", "tags": "10101111000111100010000110110000000110011110001110101001110001100001000111221222111212212211122122212112111212222121112212112121112222112121112211111111111111111111111", "positions_angstrom": [[3.934, 1.78, 12.392], [3.743, 7.962, 6.513], [10.457, 6.887, 13.365], [6.683, 7.696, 8.408], [9.382, 7.891, 12.707], [1.28, 7.762, 9.892], [5.482, 8.599, 14.916], [2.693, 5.593, 9.522], [7.82, 4.75, 7.566], [2.595, 2.684, 7.842], [5.491, 1.182, 6.679], [8.917, 8.873, 16.604], [8.374, 4.825, 12.152], [10.338, 1.094, 13.494], [4.205, 1.542, 10.809], [7.615, 5.301, 9.084], [2.109, 6.927, 8.822], [10.08, 1.79, 8.679], [6.421, 6.599, 10.875], [6.416, 6.373, 9.292], [4.412, 10.348, 8.641], [3.906, 3.559, 8.162], [4.159, 0.345, 7.105], [5.895, 7.643, 18.45], [7.908, 7.195, 12.87], [9.396, 4.462, 7.403], [5.866, 5.231, 12.89], [5.834, 10.083, 10.985], [6.806, 7.455, 6.796], [1.114, 6.364, 7.69], [6.284, 1.548, 9.176], [2.072, 2.208, 9.279], [2.573, 7.153, 5.661], [4.028, 4.717, 9.283], [5.128, 5.672, 8.63], [0.357, 1.768, 11.149], [10.449, 8.682, 9.772], [6.64, 1.864, 7.61], [7.368, 5.939, 6.541], [3.328, 5.81, 13.016], [6.2, 10.363, 12.556], [4.198, 3.295, 12.974], [0.909, 1.999, 12.638], [9.496, 8.738, 6.868], [3.752, 9.564, 6.213], [1.523, 3.654, 7.169], [8.901, 0.321, 13.59], [0.731, 1.313, 9.685], [4.489, 4.366, 10.774], [0.493, 5.216, 5.473], [9.3, 9.269, 13.585], [6.892, 3.44, 7.333], [8.932, 5.63, 16.032], [9.544, 8.254, 8.429], [1.056, 6.641, 6.098], [9.623, 8.4, 11.144], [8.342, 2.827, 17.217], [5.058, 0.888, 13.169], [3.296, 7.754, 8.077], [2.926, 1.389, 6.952], [8.011, 1.134, 7.213], [8.464, 0.816, 15.083], [4.352, 4.832, 12.312], [10.473, 7.84, 5.916], [5.292, 7.533, 6.18], [9.605, 1.288, 7.185], [10.063, 10.273, 6.803], [5.177, 0.601, 9.89], [0.107, 3.94, 6.465], [7.954, 8.522, 6.326], [10.096, 2.412, 6.076], [7.213, 5.905, 12.144], [6.269, 9.065, 20.736], [1.036, 0.141, 18.633], [2.378, 3.692, 22.542], [9.098, 0.19, 23.924], [7.657, 1.846, 18.955], [5.096, 7.196, 22.348], [3.851, 0.193, 23.933], [6.512, 1.942, 22.823], [6.355, 1.867, 20.671], [5.169, 3.778, 20.101], [7.528, 8.987, 18.049], [10.349, 3.695, 22.338], [1.225, 1.759, 20.668], [10.348, 0.193, 22.342], [5.147, 1.946, 24.3], [6.14, 5.284, 16.897], [5.097, 0.196, 22.346], [1.265, 5.443, 22.824], [8.452, 6.934, 18.2], [1.006, 5.771, 15.832], [1.514, 3.044, 18.446], [10.346, 7.194, 22.339], [2.377, 7.194, 22.544], [8.913, 0.348, 18.222], [10.395, 1.945, 24.298], [7.955, 8.944, 24.348], [7.954, 5.438, 24.353], [5.091, 7.474, 20.338], [6.512, 8.943, 22.826], [5.952, 2.064, 15.955], [3.455, 2.834, 15.911], [2.704, 1.943, 24.359], [10.105, 7.22, 16.625], [10.133, 0.063, 20.113], [2.062, 0.553, 16.054], [2.706, 8.943, 24.358], [6.141, 9.326, 16.218], [3.85, 7.193, 23.935], [7.627, 0.192, 22.532], [5.097, 3.7, 22.348], [2.377, 0.193, 22.545], [0.973, 5.333, 20.716], [1.264, 1.942, 22.827], [6.32, 0.258, 18.579], [7.963, 4.925, 17.676], [5.994, 5.588, 20.722], [10.396, 8.939, 24.298], [9.101, 7.189, 23.925], [10.724, 3.567, 20.124], [7.954, 1.94, 24.347], [4.436, 6.377, 17.601], [2.419, 8.738, 18.898], [1.263, 8.942, 22.827], [1.869, 3.877, 16.551], [7.627, 3.693, 22.533], [3.747, 9.145, 20.412], [2.42, 1.368, 12.767], [0.808, 8.548, 15.665], [7.624, 7.19, 22.54], [3.85, 3.692, 23.934], [10.396, 5.44, 24.295], [9.1, 3.69, 23.923], [3.443, 5.391, 16.085], [0.951, 8.91, 20.606], [5.147, 5.443, 24.31], [0.363, 3.074, 15.684], [2.704, 5.443, 24.354], [4.983, 0.269, 20.17], [0.689, 7.533, 18.311], [9.422, 4.71, 19.158], [5.149, 8.945, 24.304], [6.51, 5.44, 22.831], [2.576, 7.284, 14.863], [5.286, 4.172, 15.18], [7.619, 3.653, 14.665], [7.67, 2.26, 15.695], [9.908, 6.998, 20.08], [7.669, 0.593, 12.573], [3.408, 6.968, 19.343], [3.862, 2.087, 20.028], [2.321, 1.55, 19.218], [0.623, 10.177, 9.647], [5.126, 7.044, 15.117], [10.522, 0.21, 16.403], [3.198, 8.034, 17.083], [9.731, 4.655, 14.055], [9.234, 2.003, 20.184], [3.483, 0.214, 18.494], [6.786, 3.688, 18.944], [4.183, 4.646, 18.668], [6.223, 9.081, 13.517], [0.847, 3.538, 12.991], [4.205, 0.557, 16.282], [8.831, 9.007, 19.85], [3.974, 9.276, 14.734]]}, "run_times": ["melt and quench of 2 cells with the learned potential PET-MAD, 64 runs (167 atoms): 3,600 to 5,682 s each on 4 vCPUs (AMD EPYC).", "r²SCAN relaxation, 127 runs (167 atoms): 162 to 1,112 s each on 16 vCPUs (AMD EPYC, Intel Xeon).", "HSE06 single point, 4 runs (167 atoms): 688 to 862 s each on 16 vCPUs (AMD EPYC, Intel Xeon)."]}